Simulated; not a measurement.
{"series": "On the (10-14) face of a dichloride of the CdCl₂ type, a metal atom takes 2 SCH₃ in exchange for the surface's halide", "what_changes": "the compound", "about": "These values are gathered from the members' own records, and the series may have further members that aren't given here. A pair of members is compared in the methods that have both. The methods disagree on it if two put it in opposite orders, each by more than any stated margin, and it's otherwise too close to tell if one is within that margin. Signs are counted likewise. A percentage is null where the mean size is within the margin. Agreement between methods doesn't show that they're right.", "quantities": [{"quantity": "the energy to take up the last ligand from its acid, in eV", "methods_and_checks": ["A model of a step in thermal atomic layer etching. Materials and reagents are varied systematically, so this pair needn't be a known or workable etch. Each value is the energy of its equation's right side less the left, so a large positive one is a very unfavourable step. What isn't in square brackets is a gas. Each gas is the one written molecule, though some would condense or form dimers, as those of Al and Ga do strongly. Plane-wave PAW DFT, with no zero-point terms. Learned potentials proposed the structures, r²SCAN+rVV10 converged them, and any other method is a single point on those. RPBE has no dispersion term, so can put a state that dispersion binds, as it does a large adsorbed molecule, far too high. This sort missed our check against the temperatures at which chlorosilanes and TiCl₄ begin to etch fluoride powders, which tests only an order. Over 17 cases, the energy of an atom's whole removal from one flat face in r²SCAN+rVV10 put 28 of 38 like pairs (74%) in the measured order, where the mark was 75% and chance gives 50%. Those cases rest on seven slabs, and no other ligand or sort of surface was tested. With two or more ligands on the atom, one search alone can miss a far lower form. "], "members": [{"member": "MgCl₂", "note": "[Mg with 1 SCH₃] + CH₃SH → [Mg with 2 SCH₃] + HCl.", "r²SCAN+rVV10": 0.69, "HSE06-D3(BJ)": 0.54, "rev-vdW-DF2": 0.65, "RPBE": 0.98, "ωB97M-V": 0.67}, {"member": "MnCl₂", "note": "[Mn with 1 SCH₃] + CH₃SH → [Mn with 2 SCH₃] + HCl.", "r²SCAN+rVV10": 0.42, "HSE06-D3(BJ)": 0.37, "rev-vdW-DF2": 0.34, "RPBE": 0.53, "ωB97M-V": 0.46}, {"member": "NiCl₂", "note": "[Ni with 1 SCH₃] + CH₃SH → [Ni with 2 SCH₃] + HCl. rev-vdW-DF2 is less sure here.", "r²SCAN+rVV10": 0.12, "HSE06-D3(BJ)": 0.09, "rev-vdW-DF2": -0.06, "RPBE": 0.36}], "agreement": {"margin": 0.03, "all methods but RPBE": {"on_each_member's_sign": {"agree": 2, "disagree": 1}, "on_each_pair's_order": {"agree": 3, "disagree": 0}}, "all methods": {"on_each_member's_sign": {"agree": 2, "disagree": 1}, "on_each_pair's_order": {"agree": 3, "disagree": 0}}, "HSE06-D3(BJ) against r²SCAN+rVV10": {"on_each_member's_sign": {"agree": 3, "disagree": 0}, "on_each_pair's_order": {"agree": 3, "disagree": 0}, "mean_difference": -0.0767, "mean_absolute_difference_as_percent_of_the_mean_size": 18.7, "mean_absolute_difference_in_changes_between_members_as_percent_of_their_mean_size": 21.1}, "rev-vdW-DF2 against r²SCAN+rVV10": {"on_each_member's_sign": {"agree": 2, "disagree": 1}, "on_each_pair's_order": {"agree": 3, "disagree": 0}, "mean_difference": -0.1, "mean_absolute_difference_as_percent_of_the_mean_size": 24.4, "mean_absolute_difference_in_changes_between_members_as_percent_of_their_mean_size": 24.6}, "ωB97M-V against r²SCAN+rVV10": {"on_each_member's_sign": {"agree": 2, "disagree": 0}, "on_each_pair's_order": {"agree": 1, "disagree": 0}, "mean_difference": 0.01, "mean_absolute_difference_as_percent_of_the_mean_size": 5.4, "mean_absolute_difference_in_changes_between_members_as_percent_of_their_mean_size": 22.2}, "RPBE against r²SCAN+rVV10": {"on_each_member's_sign": {"agree": 3, "disagree": 0}, "on_each_pair's_order": {"agree": 3, "disagree": 0}, "mean_difference": 0.213, "mean_absolute_difference_as_percent_of_the_mean_size": 52.0, "mean_absolute_difference_in_changes_between_members_as_percent_of_their_mean_size": 31.6}}}, {"quantity": "the energy for the atom to leave with its ligands, in eV", "methods_and_checks": ["A model of a step in thermal atomic layer etching. Materials and reagents are varied systematically, so this pair needn't be a known or workable etch. Each value is the energy of its equation's right side less the left, so a large positive one is a very unfavourable step. What isn't in square brackets is a gas. Each gas is the one written molecule, though some would condense or form dimers, as those of Al and Ga do strongly. Plane-wave PAW DFT, with no zero-point terms. Learned potentials proposed the structures, r²SCAN+rVV10 converged them, and any other method is a single point on those. RPBE has no dispersion term, so can put a state that dispersion binds, as it does a large adsorbed molecule, far too high. This sort missed our check against the temperatures at which chlorosilanes and TiCl₄ begin to etch fluoride powders, which tests only an order. Over 17 cases, the energy of an atom's whole removal from one flat face in r²SCAN+rVV10 put 28 of 38 like pairs (74%) in the measured order, where the mark was 75% and chance gives 50%. Those cases rest on seven slabs, and no other ligand or sort of surface was tested. With two or more ligands on the atom, one search alone can miss a far lower form. "], "members": [{"member": "MgCl₂", "note": "[Mg with 2 SCH₃] → [vacancy] + Mg(SCH₃)₂.", "r²SCAN+rVV10": 3.91, "HSE06-D3(BJ)": 4.15, "rev-vdW-DF2": 3.53, "RPBE": 1.89, "ωB97M-V": 3.91}, {"member": "MnCl₂", "note": "[Mn with 2 SCH₃] → [vacancy] + Mn(SCH₃)₂.", "r²SCAN+rVV10": 3.51, "HSE06-D3(BJ)": 3.83, "rev-vdW-DF2": 3.03, "RPBE": 1.33, "ωB97M-V": 3.79}, {"member": "NiCl₂", "note": "[Ni with 2 SCH₃] → [vacancy] + Ni(SCH₃)₂. In r²SCAN+rVV10 another spin of Ni(SCH₃)₂ lies within 0.3 eV, which the other methods didn't calculate and may prefer. RPBE and rev-vdW-DF2 are less sure here.", "r²SCAN+rVV10": 4.04, "HSE06-D3(BJ)": 4.03, "rev-vdW-DF2": 3.6, "RPBE": 1.47}], "agreement": {"margin": 0.03, "all methods but RPBE": {"on_each_member's_sign": {"agree": 3, "disagree": 0}, "on_each_pair's_order": {"agree": 2, "disagree": 1}}, "all methods": {"on_each_member's_sign": {"agree": 3, "disagree": 0}, "on_each_pair's_order": {"agree": 2, "disagree": 1}}, "HSE06-D3(BJ) against r²SCAN+rVV10": {"on_each_member's_sign": {"agree": 3, "disagree": 0}, "on_each_pair's_order": {"agree": 2, "disagree": 1}, "mean_difference": 0.183, "mean_absolute_difference_as_percent_of_the_mean_size": 5.0, "mean_absolute_difference_in_changes_between_members_as_percent_of_their_mean_size": 62.3}, "rev-vdW-DF2 against r²SCAN+rVV10": {"on_each_member's_sign": {"agree": 3, "disagree": 0}, "on_each_pair's_order": {"agree": 3, "disagree": 0}, "mean_difference": -0.433, "mean_absolute_difference_as_percent_of_the_mean_size": 11.3, "mean_absolute_difference_in_changes_between_members_as_percent_of_their_mean_size": 18.9}, "ωB97M-V against r²SCAN+rVV10": {"on_each_member's_sign": {"agree": 2, "disagree": 0}, "on_each_pair's_order": {"agree": 1, "disagree": 0}, "mean_difference": 0.14, "mean_absolute_difference_as_percent_of_the_mean_size": 3.8, "mean_absolute_difference_in_changes_between_members_as_percent_of_their_mean_size": 70.0}, "RPBE against r²SCAN+rVV10": {"on_each_member's_sign": {"agree": 3, "disagree": 0}, "on_each_pair's_order": {"agree": 2, "disagree": 1}, "mean_difference": -2.26, "mean_absolute_difference_as_percent_of_the_mean_size": 59.1, "mean_absolute_difference_in_changes_between_members_as_percent_of_their_mean_size": 103.8}}}, {"quantity": "the energy of the whole removal from this site, in eV", "methods_and_checks": ["A model of a step in thermal atomic layer etching. Materials and reagents are varied systematically, so this pair needn't be a known or workable etch. Each value is the energy of its equation's right side less the left, so a large positive one is a very unfavourable step. What isn't in square brackets is a gas. Each gas is the one written molecule, though some would condense or form dimers, as those of Al and Ga do strongly. Plane-wave PAW DFT, with no zero-point terms. Learned potentials proposed the structures, r²SCAN+rVV10 converged them, and any other method is a single point on those. RPBE has no dispersion term, so can put a state that dispersion binds, as it does a large adsorbed molecule, far too high. This sort missed our check against the temperatures at which chlorosilanes and TiCl₄ begin to etch fluoride powders, which tests only an order. Over 17 cases, the energy of an atom's whole removal from one flat face in r²SCAN+rVV10 put 28 of 38 like pairs (74%) in the measured order, where the mark was 75% and chance gives 50%. Those cases rest on seven slabs, and no other ligand or sort of surface was tested. With two or more ligands on the atom, one search alone can miss a far lower form. "], "members": [{"member": "MgCl₂", "note": "[surface] + 2 CH₃SH → [vacancy] + Mg(SCH₃)₂ + 2 HCl.", "r²SCAN+rVV10": 5.22, "HSE06-D3(BJ)": 5.21, "rev-vdW-DF2": 4.77, "RPBE": 3.68, "ωB97M-V": 5.22}, {"member": "MnCl₂", "note": "[surface] + 2 CH₃SH → [vacancy] + Mn(SCH₃)₂ + 2 HCl.", "r²SCAN+rVV10": 4.29, "HSE06-D3(BJ)": 4.48, "rev-vdW-DF2": 3.64, "RPBE": 2.42, "ωB97M-V": 4.67}, {"member": "NiCl₂", "note": "[surface] + 2 CH₃SH → [vacancy] + Ni(SCH₃)₂ + 2 HCl. In r²SCAN+rVV10 another spin of Ni(SCH₃)₂ lies within 0.3 eV, which the other methods didn't calculate and may prefer. RPBE and rev-vdW-DF2 are less sure here.", "r²SCAN+rVV10": 4.18, "HSE06-D3(BJ)": 4.12, "rev-vdW-DF2": 3.39, "RPBE": 2.06, "ωB97M-V": 4.45}], "agreement": {"margin": 0.03, "all methods but RPBE": {"on_each_member's_sign": {"agree": 3, "disagree": 0}, "on_each_pair's_order": {"agree": 3, "disagree": 0}}, "all methods": {"on_each_member's_sign": {"agree": 3, "disagree": 0}, "on_each_pair's_order": {"agree": 3, "disagree": 0}}, "HSE06-D3(BJ) against r²SCAN+rVV10": {"on_each_member's_sign": {"agree": 3, "disagree": 0}, "on_each_pair's_order": {"agree": 3, "disagree": 0}, "mean_difference": 0.04, "mean_absolute_difference_as_percent_of_the_mean_size": 1.9, "mean_absolute_difference_in_changes_between_members_as_percent_of_their_mean_size": 24.0}, "rev-vdW-DF2 against r²SCAN+rVV10": {"on_each_member's_sign": {"agree": 3, "disagree": 0}, "on_each_pair's_order": {"agree": 3, "disagree": 0}, "mean_difference": -0.63, "mean_absolute_difference_as_percent_of_the_mean_size": 13.8, "mean_absolute_difference_in_changes_between_members_as_percent_of_their_mean_size": 32.7}, "ωB97M-V against r²SCAN+rVV10": {"on_each_member's_sign": {"agree": 3, "disagree": 0}, "on_each_pair's_order": {"agree": 3, "disagree": 0}, "mean_difference": 0.217, "mean_absolute_difference_as_percent_of_the_mean_size": 4.7, "mean_absolute_difference_in_changes_between_members_as_percent_of_their_mean_size": 36.5}, "RPBE against r²SCAN+rVV10": {"on_each_member's_sign": {"agree": 3, "disagree": 0}, "on_each_pair's_order": {"agree": 3, "disagree": 0}, "mean_difference": -1.84, "mean_absolute_difference_as_percent_of_the_mean_size": 40.4, "mean_absolute_difference_in_changes_between_members_as_percent_of_their_mean_size": 55.8}}}, {"quantity": "the energy of the whole removal from the bulk crystal, in eV", "methods_and_checks": ["A model of a step in thermal atomic layer etching. Materials and reagents are varied systematically, so this pair needn't be a known or workable etch. Each value is the energy of its equation's right side less the left, so a large positive one is a very unfavourable step. What isn't in square brackets is a gas. Each gas is the one written molecule, though some would condense or form dimers, as those of Al and Ga do strongly. Plane-wave PAW DFT, with no zero-point terms. Learned potentials proposed the structures, r²SCAN+rVV10 converged them, and any other method is a single point on those. RPBE has no dispersion term, so can put a state that dispersion binds, as it does a large adsorbed molecule, far too high. This sort missed our check against the temperatures at which chlorosilanes and TiCl₄ begin to etch fluoride powders, which tests only an order. Over 17 cases, the energy of an atom's whole removal from one flat face in r²SCAN+rVV10 put 28 of 38 like pairs (74%) in the measured order, where the mark was 75% and chance gives 50%. Those cases rest on seven slabs, and no other ligand or sort of surface was tested. With two or more ligands on the atom, one search alone can miss a far lower form. "], "members": [{"member": "MgCl₂", "note": "[Mg's share of the crystal] + 2 CH₃SH → Mg(SCH₃)₂ + 2 HCl.", "r²SCAN+rVV10": 4.54, "HSE06-D3(BJ)": 4.51, "rev-vdW-DF2": 4.12, "RPBE": 3.23, "ωB97M-V": 4.53}, {"member": "MnCl₂", "note": "[Mn's share of the crystal] + 2 CH₃SH → Mn(SCH₃)₂ + 2 HCl.", "r²SCAN+rVV10": 3.77, "HSE06-D3(BJ)": 3.88, "rev-vdW-DF2": 3.23, "RPBE": 2.22, "ωB97M-V": 4.05}, {"member": "NiCl₂", "note": "[Ni's share of the crystal] + 2 CH₃SH → Ni(SCH₃)₂ + 2 HCl. In r²SCAN+rVV10 another spin of Ni(SCH₃)₂ lies within 0.3 eV, which the other methods didn't calculate and may prefer. RPBE is less sure here.", "r²SCAN+rVV10": 3.37, "HSE06-D3(BJ)": 3.38, "rev-vdW-DF2": 2.67, "RPBE": 1.56, "ωB97M-V": 3.61}], "agreement": {"margin": 0.03, "all methods but RPBE": {"on_each_member's_sign": {"agree": 3, "disagree": 0}, "on_each_pair's_order": {"agree": 3, "disagree": 0}}, "all methods": {"on_each_member's_sign": {"agree": 3, "disagree": 0}, "on_each_pair's_order": {"agree": 3, "disagree": 0}}, "HSE06-D3(BJ) against r²SCAN+rVV10": {"on_each_member's_sign": {"agree": 3, "disagree": 0}, "on_each_pair's_order": {"agree": 3, "disagree": 0}, "mean_difference": 0.03, "mean_absolute_difference_as_percent_of_the_mean_size": 1.3, "mean_absolute_difference_in_changes_between_members_as_percent_of_their_mean_size": 12.0}, "rev-vdW-DF2 against r²SCAN+rVV10": {"on_each_member's_sign": {"agree": 3, "disagree": 0}, "on_each_pair's_order": {"agree": 3, "disagree": 0}, "mean_difference": -0.553, "mean_absolute_difference_as_percent_of_the_mean_size": 14.2, "mean_absolute_difference_in_changes_between_members_as_percent_of_their_mean_size": 23.9}, "ωB97M-V against r²SCAN+rVV10": {"on_each_member's_sign": {"agree": 3, "disagree": 0}, "on_each_pair's_order": {"agree": 3, "disagree": 0}, "mean_difference": 0.17, "mean_absolute_difference_as_percent_of_the_mean_size": 4.5, "mean_absolute_difference_in_changes_between_members_as_percent_of_their_mean_size": 24.8}, "RPBE against r²SCAN+rVV10": {"on_each_member's_sign": {"agree": 3, "disagree": 0}, "on_each_pair's_order": {"agree": 3, "disagree": 0}, "mean_difference": -1.56, "mean_absolute_difference_as_percent_of_the_mean_size": 40.0, "mean_absolute_difference_in_changes_between_members_as_percent_of_their_mean_size": 42.7}}}]}